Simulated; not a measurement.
{"material": "Cd(0001) on ZrO₂(−111) (baddeleyite structure)", "family": "metal films on oxides and halides", "design": {"metal": "Cd(0001)", "substrate": "ZrO2(-111)"}, "interface": "Cd(0001) on ZrO₂(−111) (baddeleyite structure)", "metal_structure": "hcp", "model": "A clean film on a clean face, at 0 K. It is strained to a common cell with at least six of its atoms to a layer, and never to a smaller one or a multiple of that, even where the two lattices match, so it usually meets the face at many different sites. The work of adhesion is the work to part them, or twice the metal's surface energy if that is less. The contact angle follows from it by the Young–Dupré equation.", "method": "r²SCAN+rVV10 with PAW at 450 eV, in the DFT code. The learned potential PET-MAD searched for the face's reconstruction and the film's placing, and DFT relaxed the lowest that it found, with the ceramic's lower half held and the film's outer layers rigid. There is no dipole correction. Each material's crystal and surface energy, and an insulator's band edges, were calculated once beforehand, and aren't among this design's timed runs.", "check_against_measurements": {"summary": "The work of adhesion was compared with published wetting, mostly read at second hand (Harding 1970, Ogino 1973, Li 1992, Gladkikh 2015, and others). Nearly all is of liquid drops, whose works were divided by 0.78, the median ratio of the liquids' measured tensions to the calculated surface energies. On 46 pairs, changes were 0.73 J/m² off, against 0.84 for predicting none, but changes of substrate alone were no better than predicting none, and Fe, Co and Ni on silica came out about 1 J/m² too low. So the least change is supported only for a change of metal. A single contact angle, fitted to all pairs, does better, at 0.60. Pairs that reacted in the laboratory were left out, though some are allowed here, such as Ti on MgO. The angle was not scored, and the height and the barrier are unchecked. Three pairs that were found later, on Y₂O₃ and BaTiO₃, were missed by 0.4 to 0.6 J/m², and leave those figures nearly as they are. Only 16 of the listed crystals were compared, so the rest are unchecked, as are films of Sb, Bi and compounds.", "properties": {"work of adhesion": {"bar": "missed, with an error in a change of 0.73 J/m² where at most 0.45 was allowed, and 73% of signs right where 80% were needed", "least_change_taken_as_resolved": "0.8 J/m²"}}, "failed": {"a work of adhesion's change between two substrates": "an error in a change of 0.68 J/m², against a bar of 0.45 and 0.60 for predicting no change"}}, "work_of_adhesion_J_per_m2": 0.55, "work_to_part_J_per_m2": 0.55, "work_to_part_before_sides_relax_J_per_m2": 0.62, "work_to_part_by_PET_MAD_J_per_m2": 0.27, "given_back_as_sides_relax_J_per_m2": {"film": 0.02, "ceramic": 0.04}, "contact_angle_degrees": 78, "metal_surface_energy_J_per_m2": 0.46, "ceramic_surface_energy_mean_of_both_faces_J_per_m2": 1.38, "first_layer_above_highest_ceramic_atom_angstrom": 2.44, "first_layer_to_nearest_ceramic_atom": {"Cd–O": {"least_angstrom": 2.3, "mean_angstrom": 3.2, "film_atoms": 18, "film_atoms_near_the_least": 4, "near_means_within_angstrom": 0.35}, "Cd–Zr": {"least_angstrom": 3.44, "mean_angstrom": 3.86, "film_atoms": 18, "film_atoms_near_the_least": 9, "near_means_within_angstrom": 0.35}}, "in_the_top_angstrom_of_a_cell_of_the_bare_face": "4 O and 1 Zr", "area_angstrom2": 133.0, "film_principal_strains": [0.0342, -0.0637], "angle_as_laid_between_film_shortest_in_plane_bond_and_face_shortest_repeat_degrees": 21.4, "k_mesh": [4, 2, 1], "electron_barrier_with_HSE06_edges_eV": 1.07, "ceramic_HSE06_gap_on_its_mesh_eV": 5.23, "barrier_range_over_the_middle_atoms_eV": 0.79, "barrier_definition": "The bulk's HSE06 conduction edge, lined up on the electrostatic potential at the slab's middle atoms, less the slab's r²SCAN+rVV10 Fermi level. The range is the span of those atoms' line-ups. That span is between single sites of a thin, relaxed slab, and isn't the mean's error. In 173 test designs the innermost atoms alone moved the mean by at most about 0.25 eV.", "bulk_HSE06_and_r2SCAN_edges_seconds_on_16_CPUs": 103, "crystals": ["ZrO₂ is indexed in P21/c, with a = 5.131 Å, b = 5.232 Å, c = 5.290 Å, β = 99.2°, as DFT relaxed it."], "structure_relaxed_by_PET_MAD": {"cell_angstrom": [[-3.5, 6.566, 0.0], [-16.764, -6.566, 0.0], [0.0, 0.0, 31.184]], "elements": ["O", "O", "O", "O", "O", "O", "O", "O", "O", "Zr", "Zr", "Zr", "O", "O", "O", "Zr", "Zr", "Zr", "Zr", "Zr", "Zr", "O", "O", "O", "Zr", "Zr", "Zr", "O", "O", "O", "O", "O", "O", "O", "O", "O", "O", "O", "O", "O", "O", "O", "O", "O", "O", "Zr", "Zr", "Zr", "O", "O", "O", "Zr", "Zr", "Zr", "Zr", "Zr", "Zr", "O", "O", "O", "Zr", "Zr", "Zr", "O", "O", "O", "O", "O", "O", "O", "O", "O", "O", "O", "O", "O", "O", "O", "O", "O", "O", "Zr", "Zr", "Zr", "O", "O", "O", "Zr", "Zr", "Zr", "Zr", "Zr", "Zr", "O", "O", "O", "Zr", "Zr", "Zr", "O", "O", "O", "O", "O", "O", "O", "O", "O", "Cd", "Cd", "Cd", "Cd", "Cd", "Cd", "Cd", "Cd", "Cd", "Cd", "Cd", "Cd", "Cd", "Cd", "Cd", "Cd", "Cd", "Cd", "Cd", "Cd", "Cd", "Cd", "Cd", "Cd", "Cd", "Cd", "Cd", "Cd", "Cd", "Cd", "Cd", "Cd", "Cd", "Cd", "Cd", "Cd", "Cd", "Cd", "Cd", "Cd", "Cd", "Cd", "Cd", "Cd", "Cd", "Cd", "Cd", "Cd", "Cd", "Cd", "Cd", "Cd", "Cd", "Cd", "Cd", "Cd", "Cd", "Cd", "Cd", "Cd", "Cd", "Cd", "Cd", "Cd", "Cd", "Cd", "Cd", "Cd", "Cd", "Cd", "Cd", "Cd"], "positions_angstrom": [[-11.781, 1.572, 5.5], [-5.027, 1.572, 5.5], [-15.036, -4.994, 5.5], [-8.807, 2.448, 5.938], [-2.052, 2.448, 5.938], [-12.062, -4.118, 5.938], [-6.785, -0.765, 6.017], [-3.531, 5.801, 6.017], [-13.54, -0.765, 6.017], [-6.798, 1.498, 6.373], [-16.807, -5.068, 6.373], [-13.553, 1.498, 6.373], [-6.641, 3.634, 6.358], [-16.65, -2.932, 6.358], [-9.896, -2.932, 6.358], [-8.654, 4.407, 6.643], [-18.663, -2.158, 6.643], [-11.909, -2.158, 6.643], [-5.319, 5.115, 6.913], [-15.328, -1.451, 6.913], [-8.573, -1.451, 6.913], [-3.784, -0.566, 6.698], [-17.293, -0.566, 6.698], [-10.539, -0.566, 6.698], [-10.41, 1.501, 6.938], [-3.656, 1.501, 6.938], [-13.665, -5.064, 6.938], [-10.614, 3.671, 7.44], [-3.859, 3.671, 7.44], [-13.868, -2.895, 7.44], [-8.41, 0.525, 7.634], [-1.655, 0.525, 7.634], [-15.164, 0.525, 7.634], [-12.379, 1.45, 7.989], [-5.624, 1.45, 7.989], [-15.634, -5.116, 7.989], [-8.408, 4.09, 8.623], [-18.417, -2.476, 8.623], [-11.662, -2.476, 8.623], [-5.605, 4.805, 9.0], [-15.614, -1.76, 9.0], [-8.859, -1.76, 9.0], [-10.139, 1.708, 9.226], [-3.384, 1.708, 9.226], [-13.394, -4.858, 9.226], [-6.884, -2.649, 9.546], [-3.63, 3.917, 9.546], [-13.639, -2.649, 9.546], [-6.666, -0.604, 9.634], [-3.412, 5.962, 9.634], [-13.421, -0.604, 9.634], [-8.634, 0.29, 9.808], [-1.88, 0.29, 9.808], [-15.389, 0.29, 9.808], [-12.12, 0.954, 9.969], [-5.365, 0.954, 9.969], [-15.375, -5.611, 9.969], [-7.325, 1.866, 10.158], [-17.335, -4.7, 10.162], [-14.08, 1.865, 10.158], [-7.132, 3.907, 10.234], [-17.14, -2.655, 10.234], [-10.384, -2.661, 10.226], [-3.831, -0.455, 10.588], [-17.338, -0.455, 10.589], [-10.586, -0.457, 10.576], [-11.887, 3.005, 10.805], [-5.134, 3.004, 10.814], [-15.144, -3.565, 10.811], [-9.088, 3.743, 11.187], [-2.333, 3.743, 11.19], [-12.343, -2.829, 11.182], [-1.614, -0.156, 11.84], [-15.122, -0.16, 11.833], [-8.374, -0.142, 11.843], [-12.334, 0.714, 12.167], [-5.585, 0.706, 12.185], [-15.584, -5.869, 12.186], [-6.879, 4.168, 12.382], [-16.885, -2.4, 12.379], [-10.13, -2.395, 12.362], [-3.629, -0.232, 12.794], [-17.108, -0.228, 12.805], [-10.383, -0.227, 12.774], [-10.218, 1.825, 13.106], [-3.462, 1.82, 13.107], [-13.471, -4.745, 13.117], [-12.177, 2.722, 12.869], [-5.42, 2.712, 12.879], [-15.429, -3.856, 12.874], [-8.845, 3.408, 13.156], [-2.08, 3.406, 13.157], [-12.091, -3.156, 13.148], [-7.367, -2.352, 13.431], [-4.094, 4.21, 13.438], [-14.113, -2.358, 13.422], [-3.937, 6.331, 13.44], [-13.924, -0.242, 13.424], [-7.22, -0.232, 13.456], [-7.228, 2.011, 13.767], [-17.236, -4.561, 13.76], [-13.972, 2.021, 13.757], [-5.194, -1.18, 13.891], [-18.658, -1.183, 13.909], [-11.928, -1.182, 13.855], [-2.256, -0.331, 14.318], [-15.725, -0.304, 14.328], [-9.046, -0.348, 14.332], [-22.195, 2.493, 17.082], [-20.844, -2.262, 17.186], [-24.975, 1.353, 17.241], [-22.866, -0.381, 16.541], [-23.594, -3.324, 17.024], [-27.745, 0.265, 17.32], [-25.692, -1.502, 16.557], [-26.351, -4.429, 17.06], [-30.489, -0.752, 16.345], [-28.514, -2.629, 17.158], [-29.131, -5.588, 17.133], [-33.378, -1.875, 17.039], [-31.269, -3.72, 16.974], [-32.025, -6.629, 16.624], [-36.223, -2.923, 17.18], [-34.113, -4.812, 17.076], [-34.867, -7.743, 16.456], [-20.094, 0.632, 17.334], [-19.245, -2.512, 19.984], [-21.377, -0.719, 19.996], [-22.062, -3.622, 20.016], [-23.458, 1.112, 20.052], [-24.162, -1.796, 19.877], [-24.858, -4.72, 19.981], [-26.247, 0.017, 20.112], [-26.942, -2.888, 19.975], [-27.645, -5.817, 20.054], [-29.068, -1.09, 19.929], [-29.76, -4.008, 19.932], [-30.441, -6.908, 19.945], [-31.836, -2.161, 19.907], [-32.544, -5.092, 19.946], [-33.228, -7.986, 19.926], [-34.625, -3.247, 20.014], [-35.319, -6.172, 20.074], [-20.672, 2.213, 19.992], [-22.182, 2.596, 22.899], [-20.78, -2.146, 22.899], [-24.976, 1.502, 22.899], [-22.878, -0.322, 22.899], [-23.574, -3.24, 22.899], [-27.77, 0.408, 22.899], [-25.672, -1.416, 22.899], [-26.368, -4.334, 22.899], [-30.564, -0.687, 22.899], [-28.466, -2.51, 22.899], [-29.162, -5.429, 22.899], [-33.358, -1.781, 22.899], [-31.26, -3.605, 22.899], [-31.956, -6.523, 22.899], [-36.152, -2.875, 22.899], [-34.054, -4.699, 22.899], [-34.75, -7.617, 22.899], [-20.084, 0.772, 22.899], [-19.15, -2.389, 25.684], [-21.248, -0.565, 25.684], [-21.944, -3.483, 25.684], [-23.346, 1.259, 25.684], [-24.042, -1.659, 25.684], [-24.738, -4.578, 25.684], [-26.14, 0.164, 25.684], [-26.836, -2.754, 25.684], [-27.532, -5.672, 25.684], [-28.934, -0.93, 25.684], [-29.63, -3.848, 25.684], [-30.326, -6.766, 25.684], [-31.728, -2.024, 25.684], [-32.424, -4.942, 25.684], [-33.12, -7.86, 25.684], [-34.522, -3.118, 25.684], [-35.218, -6.037, 25.684], [-20.552, 2.353, 25.684]]}, "structure_relaxed_by_DFT": {"cell_angstrom": [[-3.5, 6.566, 0.0], [-16.764, -6.566, 0.0], [0.0, 0.0, 31.184]], "elements": ["O", "O", "O", "O", "O", "O", "O", "O", "O", "Zr", "Zr", "Zr", "O", "O", "O", "Zr", "Zr", "Zr", "Zr", "Zr", "Zr", "O", "O", "O", "Zr", "Zr", "Zr", "O", "O", "O", "O", "O", "O", "O", "O", "O", "O", "O", "O", "O", "O", "O", "O", "O", "O", "Zr", "Zr", "Zr", "O", "O", "O", "Zr", "Zr", "Zr", "Zr", "Zr", "Zr", "O", "O", "O", "Zr", "Zr", "Zr", "O", "O", "O", "O", "O", "O", "O", "O", "O", "O", "O", "O", "O", "O", "O", "O", "O", "O", "Zr", "Zr", "Zr", "O", "O", "O", "Zr", "Zr", "Zr", "Zr", "Zr", "Zr", "O", "O", "O", "Zr", "Zr", "Zr", "O", "O", "O", "O", "O", "O", "O", "O", "O", "Cd", "Cd", "Cd", "Cd", "Cd", "Cd", "Cd", "Cd", "Cd", "Cd", "Cd", "Cd", "Cd", "Cd", "Cd", "Cd", "Cd", "Cd", "Cd", "Cd", "Cd", "Cd", "Cd", "Cd", "Cd", "Cd", "Cd", "Cd", "Cd", "Cd", "Cd", "Cd", "Cd", "Cd", "Cd", "Cd", "Cd", "Cd", "Cd", "Cd", "Cd", "Cd", "Cd", "Cd", "Cd", "Cd", "Cd", "Cd", "Cd", "Cd", "Cd", "Cd", "Cd", "Cd", "Cd", "Cd", "Cd", "Cd", "Cd", "Cd", "Cd", "Cd", "Cd", "Cd", "Cd", "Cd", "Cd", "Cd", "Cd", "Cd", "Cd", "Cd"], "positions_angstrom": [[-11.781, 1.572, 5.5], [-5.027, 1.572, 5.5], [-15.036, -4.994, 5.5], [-8.807, 2.448, 5.938], [-2.052, 2.448, 5.938], [-12.062, -4.118, 5.938], [-6.785, -0.765, 6.017], [-3.531, 5.801, 6.017], [-13.54, -0.765, 6.017], [-6.798, 1.498, 6.373], [-16.807, -5.068, 6.373], [-13.553, 1.498, 6.373], [-6.641, 3.634, 6.358], [-16.65, -2.932, 6.358], [-9.896, -2.932, 6.358], [-8.654, 4.407, 6.643], [-18.663, -2.158, 6.643], [-11.909, -2.158, 6.643], [-5.319, 5.115, 6.913], [-15.328, -1.451, 6.913], [-8.573, -1.451, 6.913], [-3.784, -0.566, 6.698], [-17.293, -0.566, 6.698], [-10.539, -0.566, 6.698], [-10.41, 1.501, 6.938], [-3.656, 1.501, 6.938], [-13.665, -5.064, 6.938], [-10.614, 3.671, 7.44], [-3.859, 3.671, 7.44], [-13.868, -2.895, 7.44], [-8.41, 0.525, 7.634], [-1.655, 0.525, 7.634], [-15.164, 0.525, 7.634], [-12.379, 1.45, 7.989], [-5.624, 1.45, 7.989], [-15.634, -5.116, 7.989], [-8.408, 4.09, 8.623], [-18.417, -2.476, 8.623], [-11.662, -2.476, 8.623], [-5.605, 4.805, 9.0], [-15.614, -1.76, 9.0], [-8.859, -1.76, 9.0], [-10.139, 1.708, 9.226], [-3.384, 1.708, 9.226], [-13.394, -4.858, 9.226], [-6.884, -2.649, 9.546], [-3.63, 3.917, 9.546], [-13.639, -2.649, 9.546], [-6.666, -0.604, 9.634], [-3.412, 5.962, 9.634], [-13.421, -0.604, 9.634], [-8.634, 0.29, 9.808], [-1.88, 0.29, 9.808], [-15.389, 0.29, 9.808], [-12.12, 0.954, 9.969], [-5.365, 0.954, 9.969], [-15.375, -5.611, 9.969], [-7.332, 1.87, 10.125], [-17.342, -4.697, 10.128], [-14.087, 1.868, 10.124], [-7.135, 3.905, 10.248], [-17.143, -2.658, 10.25], [-10.389, -2.664, 10.243], [-3.843, -0.46, 10.55], [-17.35, -0.46, 10.552], [-10.597, -0.461, 10.543], [-11.895, 3.01, 10.786], [-5.142, 3.009, 10.792], [-15.152, -3.56, 10.79], [-9.091, 3.742, 11.162], [-2.337, 3.742, 11.165], [-12.346, -2.83, 11.158], [-1.615, -0.182, 11.793], [-15.125, -0.181, 11.79], [-8.375, -0.168, 11.798], [-12.347, 0.728, 12.135], [-5.595, 0.717, 12.148], [-15.597, -5.852, 12.148], [-6.889, 4.156, 12.36], [-16.893, -2.412, 12.36], [-10.139, -2.41, 12.347], [-3.618, -0.232, 12.774], [-17.104, -0.23, 12.787], [-10.375, -0.23, 12.761], [-10.217, 1.831, 13.03], [-3.464, 1.828, 13.032], [-13.473, -4.738, 13.044], [-12.178, 2.722, 12.885], [-5.423, 2.713, 12.887], [-15.432, -3.855, 12.889], [-8.848, 3.4, 13.161], [-2.087, 3.403, 13.164], [-12.099, -3.159, 13.159], [-7.366, -2.353, 13.408], [-4.098, 4.21, 13.415], [-14.116, -2.356, 13.393], [-3.921, 6.331, 13.414], [-13.918, -0.238, 13.404], [-7.202, -0.231, 13.432], [-7.261, 1.996, 13.704], [-17.269, -4.576, 13.702], [-14.004, 2.003, 13.707], [-5.196, -1.171, 13.836], [-18.673, -1.174, 13.841], [-11.94, -1.174, 13.796], [-2.267, -0.324, 14.247], [-15.749, -0.302, 14.266], [-9.052, -0.336, 14.268], [-22.141, 2.564, 16.803], [-20.751, -2.189, 16.851], [-24.943, 1.468, 16.806], [-22.83, -0.332, 16.531], [-23.541, -3.256, 16.714], [-27.707, 0.352, 16.989], [-25.628, -1.422, 16.396], [-26.3, -4.359, 16.759], [-30.466, -0.692, 16.363], [-28.424, -2.555, 16.812], [-29.095, -5.483, 16.79], [-33.298, -1.794, 16.743], [-31.202, -3.629, 16.658], [-31.948, -6.554, 16.598], [-36.139, -2.882, 16.819], [-34.038, -4.709, 16.711], [-34.758, -7.666, 16.434], [-20.033, 0.736, 16.885], [-19.264, -2.572, 19.655], [-21.39, -0.77, 19.582], [-22.074, -3.679, 19.616], [-23.474, 1.055, 19.585], [-24.179, -1.858, 19.559], [-24.869, -4.769, 19.592], [-26.254, -0.036, 19.692], [-26.964, -2.947, 19.62], [-27.662, -5.875, 19.621], [-29.079, -1.136, 19.545], [-29.772, -4.058, 19.538], [-30.448, -6.966, 19.637], [-31.854, -2.226, 19.584], [-32.553, -5.154, 19.504], [-33.24, -8.046, 19.568], [-34.64, -3.316, 19.616], [-35.34, -6.238, 19.647], [-20.677, 2.159, 19.563], [-22.19, 2.538, 22.367], [-20.788, -2.204, 22.367], [-24.984, 1.444, 22.367], [-22.886, -0.38, 22.367], [-23.582, -3.298, 22.367], [-27.778, 0.349, 22.367], [-25.68, -1.475, 22.367], [-26.376, -4.393, 22.367], [-30.572, -0.745, 22.367], [-28.474, -2.569, 22.367], [-29.17, -5.487, 22.367], [-33.366, -1.839, 22.367], [-31.268, -3.663, 22.367], [-31.964, -6.581, 22.367], [-36.16, -2.934, 22.367], [-34.062, -4.758, 22.367], [-34.758, -7.676, 22.367], [-20.092, 0.714, 22.367], [-19.157, -2.447, 25.153], [-21.255, -0.624, 25.153], [-21.951, -3.542, 25.153], [-23.353, 1.2, 25.153], [-24.049, -1.718, 25.153], [-24.745, -4.636, 25.153], [-26.147, 0.106, 25.153], [-26.843, -2.812, 25.153], [-27.539, -5.73, 25.153], [-28.941, -0.988, 25.153], [-29.637, -3.906, 25.153], [-30.333, -6.824, 25.153], [-31.735, -2.083, 25.153], [-32.431, -5.001, 25.153], [-33.127, -7.919, 25.153], [-34.529, -3.177, 25.153], [-35.225, -6.095, 25.153], [-20.559, 2.294, 25.153]]}, "run_times": ["search of a film's placings with PET-MAD (180 atoms): 175 s on 16 vCPUs (AMD EPYC).", "r²SCAN+rVV10 relaxation of a slab, 5 runs (72 to 180 atoms): 123 to 1,990 s each on 16 vCPUs (AMD EPYC).", "r²SCAN+rVV10 levels of a slab (180 atoms): 275 s on 16 vCPUs (AMD EPYC)."]}